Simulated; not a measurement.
{"formula": "Ca2Pd2In", "space_group": "C2/c", "property": "electron–phonon coupling and superconductivity", "method": {"name": "Harmonic phonons and their coupling to the electrons by linear response in r²SCAN, without spin–orbit coupling, and then the isotropic Eliashberg equations, with an assumed μ* of 0.13, the conventional value (arXiv:cond-mat/9604124), which we take at the phonons' root mean square energy", "program": "dft", "known_error": "In our tests on 39 superconductors it gave 0.3 to 5.5 times the measured transition temperature, and typically 1.3 times, on 20 its λ was typically 1.5 times the value inferred from experiment, and a few metals that hardly superconduct, or don't, got transitions of up to 12 K."}, "notes": ["The mesh of phonons stands for a supercell 11 Å wide. The electrons' smearing of 0.4 eV, with which the phonons were calculated, can hide a weak charge-density wave. For the sums over the Fermi surface, the phonons and their coupling were interpolated onto a much denser mesh.", "A transition temperature of zero means that none was found down to 0.1 K."], "caution": "Some of these results are doubtful; see the notes after them.", "values": {"electron_phonon_coupling_lambda": 0.17, "lambda_by_the_element_that_moves": {"Ca": 0.05, "Pd": 0.08, "In": 0.04}, "three_lowest_branches_share_of_lambda_percent": 24, "most_strongly_coupled_share_of_the_zone_that_gives_half_of_lambda_percent": 35, "superconducting_temperature_K": 0.0, "superconducting_temperature_at_other_mu_star_K": {"0.10": 0, "0.16": 0}, "superconducting_temperature_anisotropic_K": 0.0, "sommerfeld_coefficient_with_phonon_enhancement_mJ_per_K2_per_mol_of_formula_units": 4.1, "states_of_both_spins_at_fermi_level_per_eV_per_atom": 0.29, "plasma_energy_eV": 2.9, "root_mean_square_fermi_speed_1e6_m_per_s": 0.51, "coupling_weighted_logarithmic_mean_phonon_energy_meV": 11, "coupling_weighted_root_mean_square_phonon_energy_meV": 14, "lambda_times_mean_square_phonon_energy_meV2": 34, "phonon_energy_below_which_half_of_lambda_lies_meV": 11, "highest_phonon_energy_meV": 26}, "structure": {"cell": {"a": 10.15, "b": 5.73, "c": 8.159, "beta": 104.76}, "sites": [["Ca", "8f", 0.1489, 0.1472, 0.1494], ["Pd", "8f", 0.1337, 0.362, 0.5028], ["In", "4e", 0, 0.652, 0.25]], "relaxed_in": "r²SCAN", "starting_structure": "a calculated one from the Materials Project"}, "ground_state": {"method": "r²SCAN", "program": "dft", "energy_above_hull_meV_per_atom": 0, "magnetic_order": "none"}, "notes_on_the_results": {"notes": ["With an eighth of the points on the mesh for the Fermi surface, λ comes out within 1%. The full mesh's density of states is within 3% of the converged one. The phonons' own mesh wasn't refined. The phonons were calculated directly at none of the wavevectors that would double the primitive cell, so an instability there could be missed."]}, "run_times": {"this_property": ["r²SCAN single point (10 atoms, 48 k-points): 9 s on 4 vCPUs (AMD EPYC).", "r²SCAN single point (10 atoms, 405 k-points): 13 s on 16 vCPUs (AMD EPYC).", "r²SCAN relaxation (10 atoms, 192 k-points, 3 steps): 11 s on 16 vCPUs (AMD EPYC).", "r²SCAN DFPT electron–phonon coupling with its ground state, Boltzmann resistivity and Eliashberg equations (10 atoms, 243 k-points, 9-point q-mesh, 4,608-point fine k- and q-mesh): 27 min on 60 vCPUs (AMD EPYC).", "Together these used 27 vCPU-hours."]}}